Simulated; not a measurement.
{"formula": "CrMnRu4", "space_group": "Amm2", "property": "altermagnetism and spin splitting", "method": {"name": "r²SCAN", "program": "dft", "known_error": "Its classing of a given order agreed with a second analysis for all 137 antiferromagnets in our tests, so it is as sure as the calculated order and structure."}, "notes": ["In the calculated order, spins are opposed in all of the Cr–Cr pairs at 2.72 Å and in all of the Mn–Mn pairs at 2.72 Å. The real crystal's pattern can be another.", "The remaining notes are on the crystal's structure and ground state.", "r²SCAN puts the magnetic metals Cr, Fe and Co too low in energy beside many of their compounds, so one that has been made can seem unstable, most of all where that element is among its competing phases.", "r²SCAN can give a metal moments that are too large, or that the real one lacks, and can choose the wrong order."], "structure": {"cell": {"a": 4.255, "b": 2.72, "c": 13.856}, "sites": [["Cr", "2a", 0, 0, 0], ["Mn", "2b", 0.5, 0, 0.2169], ["Ru", "2a", 0, 0, 0.3311], ["Ru", "2a", 0, 0, 0.6693], ["Ru", "2b", 0.5, 0, 0.5491], ["Ru", "2b", 0.5, 0, 0.8876]], "relaxed_in": "r²SCAN", "starting_structure": "a calculated one from the Alexandria database"}, "values": {"is_altermagnet": false, "largest_spin_moment_within_a_sphere_μB": 3.27, "best_other_order_less_best_altermagnet_meV_per_magnetic_atom": -64}, "ground_state": {"method": "r²SCAN", "program": "dft", "energy_above_hull_meV_per_atom": 90, "magnetic_order": "antiferromagnetic"}, "notes_on_the_results": {"notes": ["It isn't an altermagnet, since a translation takes one spin's atoms to the other's, which makes the two spins' bands the same at every k-point. Of the orders that were searched, the best altermagnet lies 64 meV per Cr or Mn atom higher. That compares the best order of each sort on the structure and k-points of the search's rougher runs, and so leaves out what each gains by relaxing."]}}